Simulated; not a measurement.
{"formula": "K3Tl3SnO8", "space_group": "R-3m", "property": "electric field gradients and quadrupole couplings", "method": {"name": "r²SCAN", "program": "dft", "known_error": "In our tests on 74 crystals, 83 quadrupole couplings of various elements lay typically 10% from the measured ones, and within 25% four times in five, though small ones can be far off."}, "notes": ["The gradients are for atoms at rest. Vzz is the tensor's principal value of largest size. A coupling is the size of eQVzz/h, for the isotope's tabulated quadrupole moment Q (Stone, IAEA, INDC(NDS)-0833, 2021). A site's number counts its element's sites in the structure's order.", "Spin–orbit coupling is left out, which can move the gradients at and beside Tl and Sn. In our tests it moved some heavy elements' by next to nothing, and Bi's in Bi₂Se₃ by over half.", "We haven't compared a gradient at Tl with measurement, so the known error doesn't cover it.", "The remaining notes are on the crystal's structure and ground state.", "The gap of an oxide of Zn, Cd, In or tetravalent Sn in r²SCAN is often half the real one."], "caution": "Some of these results are doubtful; see the notes after them.", "values": {"sites": {"K": {"Vzz_1e21_V_per_m2": -4.16, "asymmetry": 0.36, "Vzz_axis": "at 40° to its shortest bond (to O)", "isotope": "39K", "quadrupole_coupling_size_MHz": 6.06, "highest_NQR_line_MHz": 3.1}, "Tl": {"Vzz_1e21_V_per_m2": 17.5, "asymmetry": 0.07}, "Sn": {"Vzz_1e21_V_per_m2": 4.93, "asymmetry": 0.0}, "O1": {"Vzz_1e21_V_per_m2": -2.63, "asymmetry": 0.0, "isotope": "17O", "quadrupole_coupling_size_MHz": 1.63, "highest_NQR_line_MHz": 0.489}, "O2": {"Vzz_1e21_V_per_m2": -4.14, "asymmetry": 0.83, "isotope": "17O", "quadrupole_coupling_size_MHz": 2.56, "highest_NQR_line_MHz": 0.697}}}, "structure": {"cell": {"a": 6.73, "c": 18.758}, "sites": [["K", "9d", 0.5, 0, 0.5], ["Tl", "9e", 0.5, 0, 0], ["Sn", "3a", 0, 0, 0], ["O", "6c", 0, 0, 0.2702], ["O", "18h", 0.1523, 0.8477, 0.0604]], "relaxed_in": "r²SCAN", "starting_structure": "a calculated one from the Alexandria database"}, "ground_state": {"method": "r²SCAN", "program": "dft", "energy_above_hull_meV_per_atom": 1, "magnetic_order": "none"}, "notes_on_the_results": {"notes": ["Where the asymmetry is near 1, Vzz's sign and axis say little."]}, "run_times": {"this_property": ["r²SCAN single point with electric field gradients (15 atoms, 196 k-points): 15 s on 4 vCPUs (Intel Xeon)."]}}